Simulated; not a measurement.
{"step": "C2H5* + O* → CH3CH* + OH*", "face": "Ir(100)", "about": "Part of a network of reactions for the thermal atomic layer deposition of Ir on itself. The slab was cut from the crystal at rev-vdW-DF2's lattice (a = 3.859 Å), and is 7.7 Å thick, with its lowest 60% of atoms held. In rev-vdW-DF2 its surface energy is 22% above that of the lowest face that was tried, (111). In rev-vdW-DF2's tests of this slab with Cl, CO and an adatom, a finer k-mesh than the energies' moved an energy of adsorption by up to 0.009 eV (0.5%), a wider cell (where the site was the same) by 0.02 eV (0.9%), and more held layers by 0.06 eV (3.3%), where the percentages are of those energies' mean size. This face is as it was cut. A real clean Ir(100) takes on a denser, nearly hexagonal top layer, which many adsorbates undo, and which wasn't calculated.", "method": "Plane-wave PAW DFT in our DFT code. rev-vdW-DF2 made the structures and vibrations, from starts that learned potentials proposed, and r²SCAN+rVV10, optB88-vdW and RPBE are single points on those structures. optB88-vdW is close kin to rev-vdW-DF2, so their agreement shows little, and RPBE has no dispersion, so it binds large fragments too weakly. A star marks what is adsorbed. Each fragment is alone in its cell on a clean face, where a film that grows is crowded and rough. Energies are electronic, with no zero-point energy unless they say so. The slab is Ir80, with its lowest 48 atoms held, in a cell of 1.19 nm² by 25 Å, with a dipole correction. Its k-mesh is 2×2 shifted for structures and 3×3 shifted for energies, which are extrapolated from a Gaussian smearing of 0.2 eV. Each energy had a search for lower electronic states. rev-vdW-DF2's also tested for a magnet, and the other methods have spin only where it found one. Wavenumbers are with the slab held still, so by the reduced mass the stretch of a bond to one of its atoms is too low, by up to about half where that atom is much the lighter. Reactants and products are each at their lowest found, and apart, from runs that aren't among those timed here. Atoms count as bonded within 1.22 times the sum of their covalent radii plus 0.1 Å, and hollows of different stacking aren't told apart.", "search": "The learned potential PET-MAD began 18 scans and 40 guesses with the bonds half made, and refined the lowest, which it also tried at 24 other places. Another learned potential climbed from 32 copies of the lowest tops. DFT tried 3 of the lowest paths, and a lower one may exist. Moves between sites and conformers are taken to be faster than the step. One calculator jumped between all these structures, which is the likely cause of any warning on its trajectory's energy.", "known_errors": ["Against 15 barriers of small molecules on Ru, Rh, Ir and NiAl, derived from measurements (three are those of functionals that match molecular beams, one of them RPBE), the mean absolute error was 0.41 eV (46% of the mean size) in rev-vdW-DF2, 0.50 (55%) in r²SCAN+rVV10, 0.35 (39%) in optB88-vdW and 0.16 (18%) in RPBE. On average rev-vdW-DF2 put the 7 from the gas 0.56 eV (77%) too low, the 5 splittings on the surface 0.29 eV (31%) too low and the 3 recombinations 0.28 eV (22%) too high. In rev-vdW-DF2, 29 differences between them of over 0.2 eV (0.87 on average) were 58% off, and 86% had the right sign. So rev-vdW-DF2 missed our pass mark (0.2 eV and 25%, with differences under 50% off and 85% right in sign). RPBE met it. Trends between faces are barely tested. No measured case had a halogen, a precursor or a large ligand, or was on Mo or a silicide.", "A random 162 steps were searched again on PET-MAD alone, about three times as hard and from another seed. In rev-vdW-DF2 its top was over 0.1 eV lower (about 14% of a typical barrier) in 24, and that much higher in 11. Only 10 of the lower ones were converged saddles that lead to the products, and those were at most 0.5 eV lower.", "As a test of the program alone, VASP made r²SCAN+rVV10 single points on the same structures for 1099 steps of smaller fragments without spin. Its barriers differed from our DFT code's by a mean 0.004 eV (0.6% of their mean size), and by at most 0.03."], "outcome": "The top is a saddle that was converged on DFT's forces, with a negative curvature along its mode. DFT relaxations from its two sides gave the structures before and after it. Those could stop at 0.05 eV/Å, so either may be a shelf and no true minimum.", "top_above_the_reactants_eV": {"rev-vdW-DF2": 0.59, "r²SCAN+rVV10": 0.56, "optB88-vdW": 0.73, "RPBE": 0.73, "range": "0.17 eV, 26% of their mean size (0.17 eV without RPBE)"}, "reaction_energy_eV": {"rev-vdW-DF2": -0.52, "r²SCAN+rVV10": -0.62, "optB88-vdW": -0.45, "RPBE": -0.44, "range": "0.18 eV, 35% of their mean size (0.17 eV without RPBE)", "signs": "agree"}, "rates": {"about": "By transition-state theory, at kT/h over the highest in free energy of the top and the two sides, with no tunnelling, diffusion or count of equivalent paths. Where two fragments meet, a constant is per site, and is to be multiplied by both coverages. The adsorbate's atoms vibrate harmonically on a rigid slab, with imaginary modes and those under 50 cm⁻¹ raised to that, which understates the entropy of what is loosely bound.", "°C": [200, 300, 400], "forward": {"rev-vdW-DF2_zero_point_change_to_the_top_eV": -0.19, "rev-vdW-DF2_prefactor_over_the_top_at_300_°C_per_s": "1.1e+12", "log10_rate_constant_per_s": {"rev-vdW-DF2": [7.7, 8.5, 9.0], "r²SCAN+rVV10": [8.0, 8.7, 9.2], "optB88-vdW": [6.2, 7.3, 8.0], "RPBE": [6.2, 7.2, 8.0], "range": [1.8, 1.5, 1.2], "range_without_RPBE": [1.8, 1.4, 1.2]}}, "backward": {"rev-vdW-DF2_zero_point_change_to_the_top_eV": -0.19, "rev-vdW-DF2_prefactor_over_the_top_at_300_°C_per_s": "4.3e+12", "log10_rate_constant_per_s": {"rev-vdW-DF2": [2.8, 4.5, 5.8], "r²SCAN+rVV10": [2.1, 3.9, 5.2], "optB88-vdW": [2.1, 3.9, 5.2], "RPBE": [2.1, 4.0, 5.3], "range": [0.7, 0.6, 0.6], "range_without_RPBE": [0.7, 0.6, 0.6]}}}, "in_rev-vdW-DF2": {"apart": {"C2H5*": "C to 1 Ir", "O*": "O to 2 Ir", "CH3CH*": "C to 2 Ir", "OH*": "O to 2 Ir"}, "along_the_path": {"before": {"eV_against_the_top_on_the_structures_mesh": -0.65, "parting_C1–H3_Å": 1.1, "forming_H3–O8_Å": 2.13, "bonded": "C to 2 Ir; H to 1 Ir; O to 2 Ir"}, "top": {"eV_against_the_top_on_the_structures_mesh": 0.0, "parting_C1–H3_Å": 1.4, "forming_H3–O8_Å": 1.21, "bonded": "C to 2 Ir; H to 1 Ir; O to 2 Ir"}, "after": {"eV_against_the_top_on_the_structures_mesh": -0.91, "parting_C1–H3_Å": 2.49, "forming_H3–O8_Å": 0.98, "bonded": "C to 2 Ir; O to 2 Ir"}}, "at_the_top": {"bonds_to_the_slab_Å": {"C1–Ir(s)": [2.02, 2.29], "H2–Ir(s)": [1.8], "O8–Ir(s)": [2.02, 2.03]}, "own_bonds_Å": {"C1–H2": 1.22, "C1–H3": 1.4, "C1–C4": 1.51, "C4–H5": 1.1, "C4–H6": 1.1, "C4–H7": 1.11, "H3–O8": 1.21}, "bader_charge_e": -0.69, "bader_charges_e": {"C1": -0.4, "H2": 0.04, "H3": 0.41, "C4": 0.03, "H5": 0.03, "H6": 0.02, "H7": 0.03, "O8": -0.85}, "work_function_eV": {"clean": 5.81, "with_it": 5.39}, "d_band_centre_of_the_bonded_atoms_when_clean_eV": -2.02, "largest_move_of_a_slab_atom_Å": 0.12, "wavenumbers_cm-1": "1378i 112 134 145 256 299 369 439 488 561 662 949 984 1044 1149 1315 1334 1383 1409 1414 1844 2884 2957 3003", "structure_Å": "C1 0.00 0.00 1.71; H2 -1.18 0.31 1.76; H3 0.03 1.39 1.85; C4 0.23 -0.90 2.90; H5 1.28 -0.83 3.23; H6 -0.42 -0.62 3.75; H7 0.02 -1.95 2.64; O8 -0.13 2.54 1.50; Ir(s) 1.20 -0.12 0.09; Ir(s) -1.58 -0.17 0.07; Ir(s) 1.29 2.67 0.07; Ir(s) -1.57 2.66 0.09"}}, "run_times": ["a search for a fragment's poses with the learned potential PET-MAD (87 atoms): 182 s on 16 vCPUs (AMD EPYC).", "a search for a step's saddles with the learned potential PET-MAD (88 atoms): 2,144 s on 16 vCPUs (Intel Xeon).", "rev-vdW-DF2 search for a saddle and its ends in our DFT code, with the learned potential PET-MAD choosing the steps (88 atoms): 2,045 s on 16 vCPUs (Intel Xeon).", "rev-vdW-DF2 relaxation of a slab in our DFT code (80 atoms): 58 s on 16 vCPUs (Intel Xeon).", "rev-vdW-DF2 single point on a slab in our DFT code, with a search for lower electronic states, 3 runs (80 to 88 atoms): 29 to 641 s each on 16 vCPUs (AMD EPYC, Intel Xeon).", "r²SCAN+rVV10 single point on a slab in our DFT code, with a search for lower electronic states, 2 runs (80 to 88 atoms): 193 to 257 s each on 16 vCPUs (AMD EPYC).", "optB88-vdW single point on a slab in our DFT code, with a search for lower electronic states, 2 runs (80 to 88 atoms): 49 to 67 s each on 16 vCPUs (AMD EPYC).", "RPBE single point on a slab in our DFT code, with a search for lower electronic states, 2 runs (80 to 88 atoms): 54 to 56 s each on 16 vCPUs (AMD EPYC).", "searches for saddles and their ends with a learned potential, and not DFT (88 atoms): 15 s on one shared H100.", "rev-vdW-DF2 force constants of an adsorbate by finite differences in our DFT code, 2 runs (88 atoms): 609 to 954 s each on 16 vCPUs (AMD EPYC, Intel Xeon)."]}